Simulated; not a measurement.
{"formula": "Ba3Nb2S9", "space_group": "P2_1/c", "property": "refractive index and optical absorption", "method": {"name": "r²SCAN+rVV10 by independent particles, moved to HSE06's gap, without excitons, local fields, phonons or spin–orbit coupling", "program": "dft", "known_error": "In our tests on 54 crystals with direct gaps over 1.2 eV, it missed the refractive index measured below the gap by 3% on average, while Abbe numbers were about a quarter too high, and absorption near the edge was often only half the measured."}, "notes": ["The onsets share the error of HSE06's gap. In our tests on 150 semiconductors to which it gave 1 to 4 eV, HSE06 missed the measured gap by 0.3 eV on average, and was up to about 1 eV too narrow in ionic ones.", "The remaining notes are on the crystal's structure and ground state.", "The gap in r²SCAN+rVV10 is typically 20 to 30% too narrow, by our tests."], "values": {"refractive_index_at_long_wavelengths": 2.66, "electronic_permittivity": 7.05, "refractive_index_at_589_nm": 3.02, "refractive_index_at_589_nm_by_polarisation": {"at 33° from a": 2.91, "along b": 3.0, "at 40° from c": 3.14}, "birefringence_at_long_wavelengths": 0.161, "birefringence_at_589_nm": 0.236, "abbe_number": null, "onset_of_direct_absorption_at_1_per_μm_eV": 2.39, "onset_above_band_gap_eV": 0.13, "onset_of_direct_absorption_at_10_per_μm_eV": 2.58, "direct_absorption_at_589_nm_per_μm": 0, "efficiency_of_an_ideal_solar_cell_0.5_μm_thick_by_direct_absorption_percent": 14.8}, "structure": {"cell": {"a": 7.088, "b": 11.865, "c": 16.986, "beta": 97.5}, "sites": [["Ba", "4e", 0.2399, 0.0638, 0.4186], ["Ba", "4e", 0.2371, 0.7466, 0.7454], ["Ba", "4e", 0.2391, 0.0903, 0.0878], ["Nb", "4e", 0.2159, 0.0575, 0.8537], ["Nb", "4e", 0.2734, 0.0744, 0.654], ["S", "4e", 0.0073, 0.021, 0.2447], ["S", "4e", -0.0064, 0.6569, 0.5795], ["S", "4e", 0.0079, 0.1886, 0.6172], ["S", "4e", 0.204, 0.5807, 0.0761], ["S", "4e", 0.2744, 0.2347, 0.7695], ["S", "4e", 0.3152, 0.5788, 0.4419], ["S", "4e", 0.461, 0.2105, 0.8761], ["S", "4e", 0.4791, 0.5126, 0.2608], ["S", "4e", 0.4902, 0.1625, 0.586]], "relaxed_in": "r²SCAN+rVV10", "starting_structure": "a guess, made by putting other elements into another crystal's structure, and relaxing or resizing it with learned potentials"}, "ground_state": {"method": "r²SCAN+rVV10", "program": "dft", "energy_above_hull_meV_per_atom": 0, "magnetic_order": "none"}, "notes_on_the_results": {"notes": ["Every transition is moved up by 0.54 eV, which makes the least direct gap 2.27 eV, as in HSE06. That is also its band gap.", "The transition across r²SCAN+rVV10's least direct gap, at Γ, is weak: its Kane energy 2|p|²/m is 0.28 eV, as a mean over polarisations. That is summed over the 2 transitions within about 0.03 eV of the lowest. The first transition at that point whose mean Kane energy is 1 eV or more lies 0.46 eV higher.", "Some polarisation reaches 1 per μm at 2.30 eV, and at 2.44 eV all of them do, a spread of 0.14 eV. The first polarisation lies at 22° from a and the last at 7° from c, 83° apart.", "Up to 9 eV, the mean ε₂, smoothed by 0.1 eV, has peaks of 9.4 at 3.5 eV and 7.2 at 5.3 eV.", "The mean index rises by 0.5862 from 656 to 486 nm, for an Abbe number of 3.4, which doesn't count, since the crystal absorbs at or near those wavelengths.", "Sunlight (AM1.5G) offers 9.5 mA/cm² above the band gap of 2.27 eV, of which a film 500 nm thick on a mirror, with no reflection at its front, absorbs 8.2. With only the radiative loss of a perfect absorber with that gap, a film's efficiency would be 14.8%."]}, "run_times": {"this_property": ["HSE06 single point with band energies (56 atoms, 4 k-points, bands at 6 k-points): 68 s on 32 vCPUs (AMD EPYC).", "r²SCAN+rVV10 single point with independent-particle optics (56 atoms, 16 k-points, 8-point k-mesh for the optics, 575 bands, k·p interpolation between the k-points): 2.1 min on 16 vCPUs (AMD EPYC).", "r²SCAN+rVV10 single point with independent-particle optics (56 atoms, 16 k-points, 1 k-point for the optics, 196 empty bands): 92 s on 16 vCPUs (AMD EPYC).", "Together these used 95 vCPU-minutes."]}}